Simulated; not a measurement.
{"formula": "K2PtF6", "space_group": "P-3m1", "property": "infrared spectrum", "method": {"name": "r²SCAN, from the harmonic vibrations at Γ and the Born charges", "program": "dft", "known_error": "In our tests of r²SCAN on 200 measured infrared and Raman lines of 41 crystals, half of the frequencies were within 1.6% and nine in ten within 7%, soft ones worst, but no intensity was compared with a measurement."}, "notes": ["By symmetry, the optical modes are 3A1g + 4Eg, seen in Raman spectra alone; 3A2u + 4Eu, seen in infrared spectra alone; and A1u + A2g, seen in neither.", "Only a few kinds of bond are examined in naming a mode's motion, so it may also stretch others.", "The lines are at their harmonic, transverse frequencies. Stability away from Γ wasn't calculated. Intensities are areas, averaged over directions and for a mole of the formula as it's written. A relative one has the largest as 100, and is null where symmetry forbids the line. Brackets give the direction of the field that is absorbed. Only the main shares of the kinetic energy are given.", "The values leave out spin–orbit coupling.", "The remaining notes are on the crystal's structure and ground state.", "In our tests on compounds of Rh, Ir, Pd, Pt or Au with oxygen or a halogen, the gap in r²SCAN was typically 30 to 50% narrower than HSE06's, which may itself be too wide.", "With spin–orbit coupling a gap in r²SCAN is usually too narrow, so it needn't be nearer the real one than the gap without."], "caution": "The crystal's structure or ground state is in some doubt; see the notes after the results.", "structure": {"cell": {"a": 5.771, "c": 4.57}, "sites": [["K", "2d", "1/3", "2/3", 0.284], ["Pt", "1a", 0, 0, 0], ["F", "6i", 0.1646, 0.8354, 0.7724]], "relaxed_in": "r²SCAN", "starting_structure": "a measured one from the Crystallography Open Database"}, "values": {"infrared_active_lines": 7, "strongest_line_cm-1": 565, "its_intensity_km_per_mol": 679, "total_intensity_km_per_mol": 1327, "highest_polar_longitudinal_frequency_cm-1": 614, "lines": [{"frequency_cm-1": 54, "symmetry": "A2g", "relative_intensity": null, "raman_active": false, "kinetic_energy": "F 100%", "motion": "turns PtF₆ groups"}, {"frequency_cm-1": 94, "symmetry": "Eg", "relative_intensity": null, "raman_active": true, "kinetic_energy": "F 100%", "motion": "turns PtF₆ groups"}, {"frequency_cm-1": 103, "symmetry": "A2u (∥ c)", "relative_intensity": 12, "raman_active": false, "kinetic_energy": "K 79%, Pt 15%"}, {"frequency_cm-1": 112, "symmetry": "A1g", "relative_intensity": null, "raman_active": true, "kinetic_energy": "K 100%"}, {"frequency_cm-1": 114, "symmetry": "Eu (⊥ c)", "relative_intensity": 31, "raman_active": false, "kinetic_energy": "K 80%"}, {"frequency_cm-1": 125, "symmetry": "Eg", "relative_intensity": null, "raman_active": true, "kinetic_energy": "K 100%"}, {"frequency_cm-1": 208, "symmetry": "Eg", "relative_intensity": null, "raman_active": true, "kinetic_energy": "F 100%", "motion": "bends PtF₆ groups"}, {"frequency_cm-1": 230, "symmetry": "A1g", "relative_intensity": null, "raman_active": true, "kinetic_energy": "F 100%", "motion": "bends PtF₆ groups"}, {"frequency_cm-1": 244, "symmetry": "Eu (⊥ c)", "relative_intensity": 0, "raman_active": false, "kinetic_energy": "F 98%", "motion": "bends PtF₆ groups"}, {"frequency_cm-1": 250, "symmetry": "A2u (∥ c)", "relative_intensity": 5, "raman_active": false, "kinetic_energy": "F 81%, Pt 18%", "motion": "bends PtF₆ groups"}, {"frequency_cm-1": 255, "symmetry": "A1u", "relative_intensity": null, "raman_active": false, "kinetic_energy": "F 100%", "motion": "bends PtF₆ groups"}, {"frequency_cm-1": 277, "symmetry": "Eu (⊥ c)", "relative_intensity": 6, "raman_active": false, "kinetic_energy": "F 86%", "motion": "bends PtF₆ groups"}, {"frequency_cm-1": 565, "symmetry": "Eu (⊥ c)", "relative_intensity": 100, "raman_active": false, "kinetic_energy": "F 80%, Pt 20%", "motion": "stretches Pt–F antisymmetrically"}, {"frequency_cm-1": 569, "symmetry": "Eg", "relative_intensity": null, "raman_active": true, "kinetic_energy": "F 100%", "motion": "stretches Pt–F antisymmetrically"}, {"frequency_cm-1": 571, "symmetry": "A2u (∥ c)", "relative_intensity": 40, "raman_active": false, "kinetic_energy": "F 84%, Pt 16%", "motion": "stretches Pt–F antisymmetrically"}, {"frequency_cm-1": 594, "symmetry": "A1g", "relative_intensity": null, "raman_active": true, "kinetic_energy": "F 100%", "motion": "stretches Pt–F symmetrically"}]}, "ground_state": {"method": "r²SCAN", "program": "dft", "energy_above_hull_meV_per_atom": 0, "magnetic_order": "none"}, "notes_on_the_results": {"notes": ["The Born charges, as means over directions and each element's atoms, are 1.26 for K, 2.77 for Pt and −0.88 for F. A line's dipole needn't follow from the mean Born charges, since their principal values run from −1.62 to −0.51 for F.", "The remaining notes are on the crystal's structure and ground state.", "Only estimates put some other structures of this formula higher, so one may still be lower. They rest partly on a stored DFT result in the DFT code's r²SCAN+rVV10, shifted by a fit to the scale of the DFT code's r²SCAN, and partly on a structure that a learned potential relaxed, and DFT didn't."]}, "run_times": {"this_property": ["r²SCAN DFPT Γ-point phonons, permittivity and Born charges with their ground state (9 atoms, 80 k-points, further k-points of its own for the field's response): 14 s on 16 vCPUs (AMD EPYC)."]}}